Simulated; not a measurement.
{"formula": "Li2ThSnSe4", "space_group": "P2/m", "property": "refractive index and optical absorption", "method": {"name": "r²SCAN+rVV10 by independent particles, moved to HSE06's gap, without excitons, local fields, phonons or spin–orbit coupling", "program": "dft", "known_error": "In our tests on 54 crystals with direct gaps over 1.2 eV, it missed the refractive index measured below the gap by 3% on average, while Abbe numbers were about a quarter too high, and absorption near the edge was often only half the measured."}, "notes": ["The onsets share the error of HSE06's gap. In our tests on 150 semiconductors to which it gave 1 to 4 eV, HSE06 missed the measured gap by 0.3 eV on average, and was up to about 1 eV too narrow in ionic ones.", "Coordinates of k are in the reciprocal axes of the conventional cell."], "caution": "Some of these results are doubtful; see the notes after them.", "structure": {"cell": {"a": 6.805, "b": 4.201, "c": 7.332, "beta": 110.22}, "sites": [["Li", "1a", 0, 0, 0], ["Li", "1f", 0, 0.5, 0.5], ["Th", "1e", 0.5, 0.5, 0], ["Sn", "1g", 0.5, 0, 0.5], ["Se", "2m", 0.2409, 0, 0.7528], ["Se", "2n", 0.2413, 0.5, 0.2373]], "relaxed_in": "r²SCAN+rVV10", "starting_structure": "a calculated one from the Alexandria database"}, "values": {"refractive_index_at_long_wavelengths": 2.87, "electronic_permittivity": 8.25, "refractive_index_at_589_nm": 3.3, "refractive_index_at_589_nm_by_polarisation": {"nearly perpendicular to the bc plane": 3.03, "along b": 3.35, "at 7° from c": 3.51}, "birefringence_at_long_wavelengths": 0.28, "birefringence_at_589_nm": 0.483, "abbe_number": null, "onset_of_direct_absorption_at_1_per_μm_eV": 2.3, "onset_above_band_gap_eV": 1.11, "onset_of_direct_absorption_at_10_per_μm_eV": 2.58, "direct_absorption_at_589_nm_per_μm": 0.44, "efficiency_of_an_ideal_solar_cell_0.5_μm_thick_by_direct_absorption_percent": 10.4}, "ground_state": {"method": "r²SCAN+rVV10", "program": "dft", "energy_above_hull_meV_per_atom": 51, "magnetic_order": "none"}, "notes_on_the_results": {"notes": ["Every transition is moved up by 0.27 eV, which makes the least direct gap 1.43 eV, as in HSE06. The band gap in HSE06 is 1.20 eV, and without phonons nothing is absorbed between the two.", "The transition across r²SCAN+rVV10's least direct gap, at the zone-boundary point k = (0.5, 0, −0.5), is forbidden or nearly so: its Kane energy 2|p|²/m is under 0.01 eV. The first transition at that point whose mean Kane energy is 1 eV or more lies 1.47 eV higher.", "Direct absorption that is under 1 per μm, but can still matter in a thick piece, begins at the least direct gap of 1.43 eV.", "Some polarisation reaches 1 per μm at 2.19 eV, and at 2.36 eV all of them do, a spread of 0.17 eV. The first polarisation lies at 40° from a and the last at 28° from a, 68° apart.", "Up to 8 eV, the mean ε₂, smoothed by 0.1 eV, has peaks of 14 at 4.0 eV and 8.7 at 6.8 eV.", "Light of 589 nm lies above the direct gap, so the index there is the real part of a complex one, which we haven't tested and which can change fast with the wavelength. The mean index rises by 0.5292 from 656 to 486 nm, for an Abbe number of 4.4, which doesn't count, since the crystal absorbs at or near those wavelengths.", "Sunlight (AM1.5G) offers 40.2 mA/cm² above the band gap of 1.20 eV, of which a film 500 nm thick on a mirror, with no reflection at its front, absorbs 12.9 by direct transitions. With only the radiative loss of a perfect absorber with that gap, a film's efficiency would be 10.4%.", "The remaining notes are on the crystal's structure and ground state.", "At its size, the gap in r²SCAN+rVV10 is typically 20 to 40% too narrow, by our tests, and can be under half the real one."]}, "run_times": {"this_property": ["HSE06 single point with band energies (8 atoms, 80 k-points, bands at 4 k-points): 29 s on 16 vCPUs (Intel Xeon).", "r²SCAN+rVV10 single point with independent-particle optics (8 atoms, 96 k-points, 48-point k-mesh for the optics, 97 bands, k·p interpolation between the k-points): 73 s on 4 vCPUs (Intel Xeon).", "r²SCAN+rVV10 single point with independent-particle optics (8 atoms, 96 k-points, 1 k-point for the optics, 25 empty bands): 31 s on 4 vCPUs (Intel Xeon).", "Together these used 15 vCPU-minutes."]}}